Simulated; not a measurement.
{"formula": "BaMo2(PO4)3", "space_group": "R-3c", "property": "shifts of the vibrations at Γ with pressure", "method": {"name": "harmonic modes at Γ, from force constants by displacements in r²SCAN+U, in cells with 2% less and more volume, with the shape and atoms relaxed, in the same magnetic order", "program": "The DFT code, with our own scripts for the modes and their slopes", "known_error": "In our only test on a metal, Sb, the slope was nearly twice the measured one, while in 14 insulators without moments, half of 62 measured slopes, all under 10 cm⁻¹ per GPa, were met within 0.4."}, "notes": ["A Grüneisen parameter is −d ln ν/d ln V, and a slope is that times the frequency over the bulk modulus, both at zero pressure and 0 K.", "A line whose frequency is imaginary or zero is given no shift.", "Under 50 cm⁻¹ neither a Grüneisen parameter nor a slope counts as a value, since a small error in the forces can change them much.", "In our tests, two codes' Grüneisen parameters differed by up to 0.15 for lines above 170 cm⁻¹, and mostly by up to 0.4 for those from 90 to 150, and none under 90 was compared. For a line near 90 cm⁻¹ that pressure softens fast, they were −5.9 and −4.4.", "The magnetic order lowers the symmetry, and so splits some lines. Their means are given.", "A negative frequency is an imaginary one.", "The k-points can move a metal's low modes far: in our tests a denser mesh raised one by half in one metal, and made a large imaginary one real in another.", "The remaining notes are on the crystal's structure and ground state.", "r²SCAN+U can choose the wrong magnetic order, or give one to a crystal that really has none."], "caution": "Some of these results are doubtful; see the notes after them.", "structure": {"cell": {"a": 8.637, "c": 23.912}, "sites": [["Ba", "6b", 0, 0, 0], ["Mo", "12c", 0, 0, 0.1507], ["P", "18e", 0.2872, 0, 0.25], ["O", "36f", 0.0248, 0.1946, 0.9057], ["O", "36f", 0.0473, 0.2168, 0.1979]], "relaxed_in": "r²SCAN+U (U = 2.7 eV on Mo)", "starting_structure": "a measured one from the Crystallography Open Database"}, "values": {"highest_mode_slope_cm-1_per_GPa": null, "highest_mode_gruneisen_parameter": null, "least_gruneisen_parameter_of_modes_from_50_cm-1": null, "modes": [{"frequency_cm-1": -927, "symmetry": "A1u", "allowed_in": "neither Raman nor infrared", "gruneisen_parameter": null, "slope_cm-1_per_GPa": null, "kinetic_energy_and_motion": "O 92%; stretches P–O antisymmetrically"}, {"frequency_cm-1": -718, "symmetry": "A2g", "allowed_in": "neither Raman nor infrared", "gruneisen_parameter": null, "slope_cm-1_per_GPa": null, "kinetic_energy_and_motion": "O 96%; stretches Mo–O"}, {"frequency_cm-1": -571, "symmetry": "A2u", "allowed_in": "infrared", "gruneisen_parameter": null, "slope_cm-1_per_GPa": null, "kinetic_energy_and_motion": "O 84%; stretches P–O antisymmetrically"}, {"frequency_cm-1": -46, "symmetry": "A2g", "allowed_in": "neither Raman nor infrared", "gruneisen_parameter": null, "slope_cm-1_per_GPa": null, "kinetic_energy_and_motion": "O 96%; turns PO₄ groups"}, {"frequency_cm-1": 40, "symmetry": "Eu", "allowed_in": "infrared", "gruneisen_parameter": null, "slope_cm-1_per_GPa": null, "kinetic_energy_and_motion": "Ba 82%"}, {"frequency_cm-1": 52, "symmetry": "Eu", "allowed_in": "infrared", "gruneisen_parameter": null, "slope_cm-1_per_GPa": null, "kinetic_energy_and_motion": "Ba 86%"}, {"frequency_cm-1": 71, "symmetry": "Eg", "allowed_in": "Raman", "gruneisen_parameter": null, "slope_cm-1_per_GPa": null, "kinetic_energy_and_motion": "O 82%; turns PO₄ groups"}, {"frequency_cm-1": 100, "symmetry": "A1u", "allowed_in": "neither Raman nor infrared", "gruneisen_parameter": null, "slope_cm-1_per_GPa": null, "kinetic_energy_and_motion": "Ba 75%, O 15%"}, {"frequency_cm-1": 110, "symmetry": "Eu", "allowed_in": "infrared", "gruneisen_parameter": null, "slope_cm-1_per_GPa": null, "kinetic_energy_and_motion": "O 78%; turns PO₄ groups"}, {"frequency_cm-1": 129, "symmetry": "Eg", "allowed_in": "Raman", "gruneisen_parameter": null, "slope_cm-1_per_GPa": null, "kinetic_energy_and_motion": "O 75%, Mo 23%; turns PO₄ groups"}, {"frequency_cm-1": 130, "symmetry": "A2u", "allowed_in": "infrared", "gruneisen_parameter": null, "slope_cm-1_per_GPa": null, "kinetic_energy_and_motion": "Ba 48%, O 43%"}, {"frequency_cm-1": 135, "symmetry": "A1g", "allowed_in": "Raman", "gruneisen_parameter": null, "slope_cm-1_per_GPa": null, "kinetic_energy_and_motion": "O 49%, Mo 47%"}, {"frequency_cm-1": 149, "symmetry": "Eg", "allowed_in": "Raman", "gruneisen_parameter": null, "slope_cm-1_per_GPa": null, "kinetic_energy_and_motion": "O 43%, Mo 39%, P 18%"}, {"frequency_cm-1": 153, "symmetry": "Eu", "allowed_in": "infrared", "gruneisen_parameter": null, "slope_cm-1_per_GPa": null, "kinetic_energy_and_motion": "O 73%, Mo 17%; turns PO₄ groups"}, {"frequency_cm-1": 160, "symmetry": "A2g", "allowed_in": "neither Raman nor infrared", "gruneisen_parameter": null, "slope_cm-1_per_GPa": null, "kinetic_energy_and_motion": "O 68%, P 16%, Mo 15%"}, {"frequency_cm-1": 168, "symmetry": "Eg", "allowed_in": "Raman", "gruneisen_parameter": null, "slope_cm-1_per_GPa": null, "kinetic_energy_and_motion": "O 72%, P 17%; shifts PO₄ groups"}, {"frequency_cm-1": 172, "symmetry": "A2u", "allowed_in": "infrared", "gruneisen_parameter": null, "slope_cm-1_per_GPa": null, "kinetic_energy_and_motion": "O 68%, P 17%, Ba 15%; shifts PO₄ groups"}, {"frequency_cm-1": 180, "symmetry": "A1g", "allowed_in": "Raman", "gruneisen_parameter": null, "slope_cm-1_per_GPa": null, "kinetic_energy_and_motion": "O 75%, P 20%; shifts PO₄ groups"}, {"frequency_cm-1": 187, "symmetry": "Eg", "allowed_in": "Raman", "gruneisen_parameter": null, "slope_cm-1_per_GPa": null, "kinetic_energy_and_motion": "O 80%, P 17%; shifts PO₄ groups"}, {"frequency_cm-1": 188, "symmetry": "A1u", "allowed_in": "neither Raman nor infrared", "gruneisen_parameter": null, "slope_cm-1_per_GPa": null, "kinetic_energy_and_motion": "O 70%, Ba 20%"}, {"frequency_cm-1": 190, "symmetry": "Eu", "allowed_in": "infrared", "gruneisen_parameter": null, "slope_cm-1_per_GPa": null, "kinetic_energy_and_motion": "O 79%; turns PO₄ groups"}, {"frequency_cm-1": 200, "symmetry": "A2g", "allowed_in": "neither Raman nor infrared", "gruneisen_parameter": null, "slope_cm-1_per_GPa": null, "kinetic_energy_and_motion": "O 74%, P 24%; shifts PO₄ groups"}, {"frequency_cm-1": 203, "symmetry": "A2u", "allowed_in": "infrared", "gruneisen_parameter": null, "slope_cm-1_per_GPa": null, "kinetic_energy_and_motion": "O 69%, Mo 18%; turns PO₄ groups"}, {"frequency_cm-1": 210, "symmetry": "Eu", "allowed_in": "infrared", "gruneisen_parameter": null, "slope_cm-1_per_GPa": null, "kinetic_energy_and_motion": "O 66%, Mo 24%"}, {"frequency_cm-1": 216, "symmetry": "Eu", "allowed_in": "infrared", "gruneisen_parameter": null, "slope_cm-1_per_GPa": null, "kinetic_energy_and_motion": "O 71%, Mo 17%; shifts PO₄ groups"}, {"frequency_cm-1": 245, "symmetry": "A2g", "allowed_in": "neither Raman nor infrared", "gruneisen_parameter": null, "slope_cm-1_per_GPa": null, "kinetic_energy_and_motion": "Mo 73%, O 26%"}, {"frequency_cm-1": 246, "symmetry": "Eg", "allowed_in": "Raman", "gruneisen_parameter": null, "slope_cm-1_per_GPa": null, "kinetic_energy_and_motion": "O 69%, Mo 25%"}, {"frequency_cm-1": 254, "symmetry": "A2u", "allowed_in": "infrared", "gruneisen_parameter": null, "slope_cm-1_per_GPa": null, "kinetic_energy_and_motion": "O 83%"}, {"frequency_cm-1": 267, "symmetry": "A1u", "allowed_in": "neither Raman nor infrared", "gruneisen_parameter": null, "slope_cm-1_per_GPa": null, "kinetic_energy_and_motion": "Mo 72%, O 24%"}, {"frequency_cm-1": 281, "symmetry": "Eg", "allowed_in": "Raman", "gruneisen_parameter": null, "slope_cm-1_per_GPa": null, "kinetic_energy_and_motion": "O 57%, Mo 35%"}, {"frequency_cm-1": 287, "symmetry": "Eu", "allowed_in": "infrared", "gruneisen_parameter": null, "slope_cm-1_per_GPa": null, "kinetic_energy_and_motion": "O 67%, Mo 25%"}, {"frequency_cm-1": 306, "symmetry": "A1g", "allowed_in": "Raman", "gruneisen_parameter": null, "slope_cm-1_per_GPa": null, "kinetic_energy_and_motion": "O 64%, Mo 35%"}, {"frequency_cm-1": 330, "symmetry": "Eu", "allowed_in": "infrared", "gruneisen_parameter": null, "slope_cm-1_per_GPa": null, "kinetic_energy_and_motion": "O 64%, Mo 32%"}, {"frequency_cm-1": 333, "symmetry": "Eg", "allowed_in": "Raman", "gruneisen_parameter": null, "slope_cm-1_per_GPa": null, "kinetic_energy_and_motion": "O 63%, Mo 33%; stretches Mo–O"}, {"frequency_cm-1": 347, "symmetry": "A1u", "allowed_in": "neither Raman nor infrared", "gruneisen_parameter": null, "slope_cm-1_per_GPa": null, "kinetic_energy_and_motion": "O 87%; bends PO₄ groups"}, {"frequency_cm-1": 358, "symmetry": "A2u", "allowed_in": "infrared", "gruneisen_parameter": null, "slope_cm-1_per_GPa": null, "kinetic_energy_and_motion": "O 56%, Mo 40%; stretches Mo–O"}, {"frequency_cm-1": 375, "symmetry": "Eu", "allowed_in": "infrared", "gruneisen_parameter": null, "slope_cm-1_per_GPa": null, "kinetic_energy_and_motion": "O 94%; bends PO₄ groups"}, {"frequency_cm-1": 393, "symmetry": "Eg", "allowed_in": "Raman", "gruneisen_parameter": null, "slope_cm-1_per_GPa": null, "kinetic_energy_and_motion": "O 94%; bends PO₄ groups"}, {"frequency_cm-1": 402, "symmetry": "A1g", "allowed_in": "Raman", "gruneisen_parameter": null, "slope_cm-1_per_GPa": null, "kinetic_energy_and_motion": "O 94%; bends PO₄ groups"}, {"frequency_cm-1": 422, "symmetry": "Eu", "allowed_in": "infrared", "gruneisen_parameter": null, "slope_cm-1_per_GPa": null, "kinetic_energy_and_motion": "O 95%; bends PO₄ groups"}, {"frequency_cm-1": 437, "symmetry": "Eg", "allowed_in": "Raman", "gruneisen_parameter": null, "slope_cm-1_per_GPa": null, "kinetic_energy_and_motion": "O 97%; bends PO₄ groups"}, {"frequency_cm-1": 447, "symmetry": "A1u", "allowed_in": "neither Raman nor infrared", "gruneisen_parameter": null, "slope_cm-1_per_GPa": null, "kinetic_energy_and_motion": "O 88%; bends PO₄ groups"}, {"frequency_cm-1": 450, "symmetry": "A1g", "allowed_in": "Raman", "gruneisen_parameter": null, "slope_cm-1_per_GPa": null, "kinetic_energy_and_motion": "O 94%; bends PO₄ groups"}, {"frequency_cm-1": 526, "symmetry": "Eu", "allowed_in": "infrared", "gruneisen_parameter": null, "slope_cm-1_per_GPa": null, "kinetic_energy_and_motion": "O 56%, P 41%; bends PO₄ groups"}, {"frequency_cm-1": 526, "symmetry": "Eg", "allowed_in": "Raman", "gruneisen_parameter": null, "slope_cm-1_per_GPa": null, "kinetic_energy_and_motion": "O 57%, P 43%; bends PO₄ groups"}, {"frequency_cm-1": 532, "symmetry": "A2g", "allowed_in": "neither Raman nor infrared", "gruneisen_parameter": null, "slope_cm-1_per_GPa": null, "kinetic_energy_and_motion": "P 62%, O 38%; bends PO₄ groups"}, {"frequency_cm-1": 532, "symmetry": "A2u", "allowed_in": "infrared", "gruneisen_parameter": null, "slope_cm-1_per_GPa": null, "kinetic_energy_and_motion": "O 55%, P 40%; bends PO₄ groups"}, {"frequency_cm-1": 537, "symmetry": "Eu", "allowed_in": "infrared", "gruneisen_parameter": null, "slope_cm-1_per_GPa": null, "kinetic_energy_and_motion": "O 60%, P 37%; bends PO₄ groups"}, {"frequency_cm-1": 539, "symmetry": "A1u", "allowed_in": "neither Raman nor infrared", "gruneisen_parameter": null, "slope_cm-1_per_GPa": null, "kinetic_energy_and_motion": "O 97%; bends PO₄ groups"}, {"frequency_cm-1": 552, "symmetry": "Eg", "allowed_in": "Raman", "gruneisen_parameter": null, "slope_cm-1_per_GPa": null, "kinetic_energy_and_motion": "O 63%, P 31%; bends PO₄ groups"}, {"frequency_cm-1": 558, "symmetry": "A1u", "allowed_in": "neither Raman nor infrared", "gruneisen_parameter": null, "slope_cm-1_per_GPa": null, "kinetic_energy_and_motion": "P 73%, O 27%"}, {"frequency_cm-1": 562, "symmetry": "A1g", "allowed_in": "Raman", "gruneisen_parameter": null, "slope_cm-1_per_GPa": null, "kinetic_energy_and_motion": "O 62%, P 30%; bends PO₄ groups"}, {"frequency_cm-1": 635, "symmetry": "A2g", "allowed_in": "neither Raman nor infrared", "gruneisen_parameter": null, "slope_cm-1_per_GPa": null, "kinetic_energy_and_motion": "O 69%, P 31%"}, {"frequency_cm-1": 637, "symmetry": "Eg", "allowed_in": "Raman", "gruneisen_parameter": null, "slope_cm-1_per_GPa": null, "kinetic_energy_and_motion": "O 62%, P 35%; bends PO₄ groups"}, {"frequency_cm-1": 638, "symmetry": "A2u", "allowed_in": "infrared", "gruneisen_parameter": null, "slope_cm-1_per_GPa": null, "kinetic_energy_and_motion": "P 51%, O 49%; bends PO₄ groups"}, {"frequency_cm-1": 653, "symmetry": "Eu", "allowed_in": "infrared", "gruneisen_parameter": null, "slope_cm-1_per_GPa": null, "kinetic_energy_and_motion": "O 62%, P 33%; bends PO₄ groups"}, {"frequency_cm-1": 675, "symmetry": "A2g", "allowed_in": "neither Raman nor infrared", "gruneisen_parameter": null, "slope_cm-1_per_GPa": null, "kinetic_energy_and_motion": "O 69%, P 25%; bends PO₄ groups"}, {"frequency_cm-1": 962, "symmetry": "Eu", "allowed_in": "infrared", "gruneisen_parameter": null, "slope_cm-1_per_GPa": null, "kinetic_energy_and_motion": "O 62%, P 38%; stretches P–O antisymmetrically"}, {"frequency_cm-1": 983, "symmetry": "Eg", "allowed_in": "Raman", "gruneisen_parameter": null, "slope_cm-1_per_GPa": null, "kinetic_energy_and_motion": "O 64%, P 36%; stretches P–O antisymmetrically"}, {"frequency_cm-1": 1001, "symmetry": "Eu", "allowed_in": "infrared", "gruneisen_parameter": null, "slope_cm-1_per_GPa": null, "kinetic_energy_and_motion": "O 63%, P 37%; stretches P–O antisymmetrically"}, {"frequency_cm-1": 1010, "symmetry": "Eg", "allowed_in": "Raman", "gruneisen_parameter": null, "slope_cm-1_per_GPa": null, "kinetic_energy_and_motion": "O 61%, P 39%; stretches P–O antisymmetrically"}, {"frequency_cm-1": 1022, "symmetry": "A1g", "allowed_in": "Raman", "gruneisen_parameter": null, "slope_cm-1_per_GPa": null, "kinetic_energy_and_motion": "O 61%, P 39%; stretches P–O antisymmetrically"}, {"frequency_cm-1": 1023, "symmetry": "A2u", "allowed_in": "infrared", "gruneisen_parameter": null, "slope_cm-1_per_GPa": null, "kinetic_energy_and_motion": "O 62%, P 38%; stretches P–O antisymmetrically"}, {"frequency_cm-1": 1037, "symmetry": "Eu", "allowed_in": "infrared", "gruneisen_parameter": null, "slope_cm-1_per_GPa": null, "kinetic_energy_and_motion": "O 68%, P 32%; stretches P–O antisymmetrically"}, {"frequency_cm-1": 1037, "symmetry": "Eg", "allowed_in": "Raman", "gruneisen_parameter": null, "slope_cm-1_per_GPa": null, "kinetic_energy_and_motion": "O 94%; stretches P–O"}, {"frequency_cm-1": 1041, "symmetry": "Eu", "allowed_in": "infrared", "gruneisen_parameter": null, "slope_cm-1_per_GPa": null, "kinetic_energy_and_motion": "O 93%; stretches P–O"}, {"frequency_cm-1": 1046, "symmetry": "A1u", "allowed_in": "neither Raman nor infrared", "gruneisen_parameter": null, "slope_cm-1_per_GPa": null, "kinetic_energy_and_motion": "O 99%; stretches P–O symmetrically"}, {"frequency_cm-1": 1055, "symmetry": "Eg", "allowed_in": "Raman", "gruneisen_parameter": null, "slope_cm-1_per_GPa": null, "kinetic_energy_and_motion": "O 69%, P 31%; stretches P–O antisymmetrically"}, {"frequency_cm-1": 1059, "symmetry": "A1g", "allowed_in": "Raman", "gruneisen_parameter": null, "slope_cm-1_per_GPa": null, "kinetic_energy_and_motion": "O 100%; stretches P–O symmetrically"}, {"frequency_cm-1": 1060, "symmetry": "A2g", "allowed_in": "neither Raman nor infrared", "gruneisen_parameter": null, "slope_cm-1_per_GPa": null, "kinetic_energy_and_motion": "O 63%, P 37%; stretches P–O antisymmetrically"}], "bulk_modulus_GPa": 123, "percent_change_of_axes_for_1_percent_of_volume": {"a": 0.41, "c": 0.19}}, "ground_state": {"method": "r²SCAN+U", "program": "dft", "energy_above_hull_meV_per_atom": 22, "magnetic_order": "ferromagnetic", "kind_of_order_is_decided_in_this_method": false}, "notes_on_the_results": {"notes": ["In frozen waves, with the same functional and other k-points, the mode nearest to the one at 718i cm⁻¹ lies at 791i, so that frequency is doubtful.", "In frozen waves, with the same functional and other k-points, the mode nearest to the one at 571i cm⁻¹ lies at 523i, so that frequency is doubtful.", "The lines at 71 and 110 cm⁻¹ move too unevenly on the two sides to have a single slope. Squeezing and stretching give Grüneisen parameters of −2.65 and −8.03 at 71 cm⁻¹; −0.01 and −2.04 at 110 cm⁻¹. Any other figure for such a line is the mean of the two sides', and counts as no value.", "If it's really a metal, free electrons largely hide the infrared lines.", "An imaginary frequency means that in r²SCAN+U the crystal would distort along that vibration. Moving the atoms along the vibration at 927i cm⁻¹ would lower the space group to R32.", "No shift counts as a value, since the structure is unstable as calculated.", "Its harmonic spectrum, by frozen waves, has a mode of 908i cm⁻¹ at Γ, so the crystal may distort at 0 K, and all of this is for the undistorted structure. With a Hubbard U, so large an imaginary mode probably means that the electrons' calculated state is itself unstable, or nearly so, to an order of charges or orbitals that its cell or symmetry leaves out. It then doesn't show that the real crystal distorts. The numbers here are for that same state, and may be far off. r²SCAN can invent an imaginary mode in a magnetic metal: in our test it gave a stable ferromagnet (hcp Co) a large one, in two programs.", "The remaining notes are on the crystal's structure and ground state.", "Its volume ends 6% larger than in the measured structure from which it began, which is beyond the usual error.", "The magnetic order is undecided, since the lowest states are too close to rank with confidence.", "In its magnetic order, a distortion strains the crystal by up to 0.7% and shifts atoms by up to 0.08 Å, which is averaged out in the structure that is given.", "The ground state's Fermi level lies about 0.2 eV below a gap of about 2.9 eV, with 2 holes between them for every 36 atoms.", "The crystal comes out as a metal with its U, which suits insulators: a U favours moments, and an order of charges or orbitals that would open a gap can be missed."]}, "run_times": {"this_property": ["r²SCAN+U relaxation in a fixed cell, 9 runs (36 atoms, 180 k-points, spin-polarised): from 71 s (1 step) to 4.3 min (6 steps) on 16 vCPUs (AMD EPYC), summing to 28 min.", "r²SCAN+U finite-difference Γ-point phonons with their ground state, 3 runs (36 atoms, 180 k-points, spin-polarised): 8.6 to 9.1 h each on 16 vCPUs (AMD EPYC), summing to 26 h.", "Together these used 431 vCPU-hours."]}}